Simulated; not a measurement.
{"series": "A molecule breaks one of a surface atom's bonds (the etchant: H₂O; the surface: Si(111), with one H on each top Si atom; the site: 1; the bond: to *Si (a back bond); the atom's end groups: (OH)₂; the atom's bonds to the solid: 2; the earlier steps: 1 × H₂O)", "what_changes": "the proton's relay", "about": "These values are gathered from the members' own records, and the series may have further members that aren't given here. A pair of members is compared in the methods that have both. The methods disagree on it if two put it in opposite orders, each by more than any stated margin, and it's otherwise too close to tell if one is within that margin. Signs are counted likewise. A percentage is null where the mean size is within the margin. Agreement between methods doesn't show that they're right.", "quantities": [{"quantity": "the adsorption energy, in eV", "methods_and_checks": ["Plane-wave PAW DFT on slabs in the DFT code, with no zero-point terms. A learned potential proposed the structures, r²SCAN+rVV10 converged them, and any other method is a single point on those. Where 17 saddles from the same search were set against experiments, mostly for small molecules on silicon and metals, r²SCAN+rVV10's energy from the gas was off by 0.38 eV on average (70% of their mean size), and too low in 16. Against seven measured activation energies of eliminations from silanes, halodisilanes and germanes in the gas, r²SCAN+rVV10 with zero-point terms was off by 0.18 eV on average (8%), and missed our mark on the changes between like reactions (0.28 eV off, or about 100% of their mean size). On those molecules ωB97M-V (7%) and CCSD(T) (5%) met our marks. The highest step of one atom's removal didn't predict the measured activation energies of eight whole etches of Si and SiO₂, and missed our mark. Three of those, all by halogens or their atoms, had a stage for which no path to a stable product was found, and the other five were off by 0.8 eV on average (about 80%). RPBE has no dispersion term, so can put a state that dispersion binds, as it does a large adsorbed molecule, far too high. The methods' agreement is therefore also counted without it. A value “on a cluster” is a hybrid's on the slab, corrected to the named method on a cluster that is cut from it, and so isn't independent of that hybrid's."], "members": [{"member": "H₂O", "note": "Its own record lists a doubt.", "r²SCAN+rVV10": -0.98, "CCSD(T) on a cluster": -0.87, "HSE06-D3(BJ)": -0.95, "rev-vdW-DF2": -0.95, "RPBE": -0.45, "ωB97M-V on a cluster": -0.88}, {"member": "NH₃", "note": "Its own record lists a doubt.", "r²SCAN+rVV10": -0.98, "CCSD(T) on a cluster": -0.89, "HSE06-D3(BJ)": -0.98, "rev-vdW-DF2": -0.97, "RPBE": -0.43, "ωB97M-V on a cluster": -0.92}], "agreement": {"margin": 0.03, "all methods but CCSD(T) on a cluster and RPBE and ωB97M-V on a cluster": {"on_each_member's_sign": {"agree": 2, "disagree": 0}, "on_each_pair's_order": {"agree": 0, "disagree": 0, "too_close_to_tell": 1}}, "all methods": {"on_each_member's_sign": {"agree": 2, "disagree": 0}, "on_each_pair's_order": {"agree": 0, "disagree": 0, "too_close_to_tell": 1}}, "HSE06-D3(BJ) against r²SCAN+rVV10": {"on_each_member's_sign": {"agree": 2, "disagree": 0}, "on_each_pair's_order": {"agree": 0, "disagree": 0, "too_close_to_tell": 1}, "mean_difference": 0.015, "mean_absolute_difference_as_percent_of_the_mean_size": 1.5, "mean_absolute_difference_in_changes_between_members_as_percent_of_their_mean_size": null}, "rev-vdW-DF2 against r²SCAN+rVV10": {"on_each_member's_sign": {"agree": 2, "disagree": 0}, "on_each_pair's_order": {"agree": 0, "disagree": 0, "too_close_to_tell": 1}, "mean_difference": 0.02, "mean_absolute_difference_as_percent_of_the_mean_size": 2.0, "mean_absolute_difference_in_changes_between_members_as_percent_of_their_mean_size": null}, "CCSD(T) on a cluster against r²SCAN+rVV10": {"on_each_member's_sign": {"agree": 2, "disagree": 0}, "on_each_pair's_order": {"agree": 0, "disagree": 0, "too_close_to_tell": 1}, "mean_difference": 0.1, "mean_absolute_difference_as_percent_of_the_mean_size": 10.2, "mean_absolute_difference_in_changes_between_members_as_percent_of_their_mean_size": null}, "RPBE against r²SCAN+rVV10": {"on_each_member's_sign": {"agree": 2, "disagree": 0}, "on_each_pair's_order": {"agree": 0, "disagree": 0, "too_close_to_tell": 1}, "mean_difference": 0.54, "mean_absolute_difference_as_percent_of_the_mean_size": 55.1, "mean_absolute_difference_in_changes_between_members_as_percent_of_their_mean_size": null}, "ωB97M-V on a cluster against r²SCAN+rVV10": {"on_each_member's_sign": {"agree": 2, "disagree": 0}, "on_each_pair's_order": {"agree": 0, "disagree": 0, "too_close_to_tell": 1}, "mean_difference": 0.08, "mean_absolute_difference_as_percent_of_the_mean_size": 8.2, "mean_absolute_difference_in_changes_between_members_as_percent_of_their_mean_size": null}}}, {"quantity": "the reaction energy, in eV", "methods_and_checks": ["Plane-wave PAW DFT on slabs in the DFT code, with no zero-point terms. A learned potential proposed the structures, r²SCAN+rVV10 converged them, and any other method is a single point on those. Where 17 saddles from the same search were set against experiments, mostly for small molecules on silicon and metals, r²SCAN+rVV10's energy from the gas was off by 0.38 eV on average (70% of their mean size), and too low in 16. Against seven measured activation energies of eliminations from silanes, halodisilanes and germanes in the gas, r²SCAN+rVV10 with zero-point terms was off by 0.18 eV on average (8%), and missed our mark on the changes between like reactions (0.28 eV off, or about 100% of their mean size). On those molecules ωB97M-V (7%) and CCSD(T) (5%) met our marks. The highest step of one atom's removal didn't predict the measured activation energies of eight whole etches of Si and SiO₂, and missed our mark. Three of those, all by halogens or their atoms, had a stage for which no path to a stable product was found, and the other five were off by 0.8 eV on average (about 80%). RPBE has no dispersion term, so can put a state that dispersion binds, as it does a large adsorbed molecule, far too high. The methods' agreement is therefore also counted without it. A value “on a cluster” is a hybrid's on the slab, corrected to the named method on a cluster that is cut from it, and so isn't independent of that hybrid's. A relay comes back unchanged, so it can't change this energy. Any differences here only show which forms of the surface and the product each case's search found."], "members": [{"member": "H₂O", "note": "Its own record lists a doubt.", "r²SCAN+rVV10": -0.76, "CCSD(T) on a cluster": -0.75, "HSE06-D3(BJ)": -0.59, "rev-vdW-DF2": -0.63, "RPBE": -0.22, "ωB97M-V on a cluster": -0.82}, {"member": "NH₃", "note": "Its own record lists a doubt.", "r²SCAN+rVV10": -0.79, "CCSD(T) on a cluster": -0.79, "HSE06-D3(BJ)": -0.63, "rev-vdW-DF2": -0.68, "RPBE": -0.26, "ωB97M-V on a cluster": -0.87}], "agreement": {"margin": 0.03, "all methods but CCSD(T) on a cluster and RPBE and ωB97M-V on a cluster": {"on_each_member's_sign": {"agree": 2, "disagree": 0}, "on_each_pair's_order": {"agree": 0, "disagree": 0, "too_close_to_tell": 1}}, "all methods": {"on_each_member's_sign": {"agree": 2, "disagree": 0}, "on_each_pair's_order": {"agree": 0, "disagree": 0, "too_close_to_tell": 1}}, "HSE06-D3(BJ) against r²SCAN+rVV10": {"on_each_member's_sign": {"agree": 2, "disagree": 0}, "on_each_pair's_order": {"agree": 0, "disagree": 0, "too_close_to_tell": 1}, "mean_difference": 0.165, "mean_absolute_difference_as_percent_of_the_mean_size": 21.3, "mean_absolute_difference_in_changes_between_members_as_percent_of_their_mean_size": 33.3}, "rev-vdW-DF2 against r²SCAN+rVV10": {"on_each_member's_sign": {"agree": 2, "disagree": 0}, "on_each_pair's_order": {"agree": 0, "disagree": 0, "too_close_to_tell": 1}, "mean_difference": 0.12, "mean_absolute_difference_as_percent_of_the_mean_size": 15.5, "mean_absolute_difference_in_changes_between_members_as_percent_of_their_mean_size": 66.7}, "CCSD(T) on a cluster against r²SCAN+rVV10": {"on_each_member's_sign": {"agree": 2, "disagree": 0}, "on_each_pair's_order": {"agree": 0, "disagree": 0, "too_close_to_tell": 1}, "mean_difference": 0.005, "mean_absolute_difference_as_percent_of_the_mean_size": 0.6, "mean_absolute_difference_in_changes_between_members_as_percent_of_their_mean_size": 33.3}, "RPBE against r²SCAN+rVV10": {"on_each_member's_sign": {"agree": 2, "disagree": 0}, "on_each_pair's_order": {"agree": 0, "disagree": 0, "too_close_to_tell": 1}, "mean_difference": 0.535, "mean_absolute_difference_as_percent_of_the_mean_size": 69.0, "mean_absolute_difference_in_changes_between_members_as_percent_of_their_mean_size": 33.3}, "ωB97M-V on a cluster against r²SCAN+rVV10": {"on_each_member's_sign": {"agree": 2, "disagree": 0}, "on_each_pair's_order": {"agree": 0, "disagree": 0, "too_close_to_tell": 1}, "mean_difference": -0.07, "mean_absolute_difference_as_percent_of_the_mean_size": 9.0, "mean_absolute_difference_in_changes_between_members_as_percent_of_their_mean_size": 66.7}}}]}